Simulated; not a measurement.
{"formula": "CaBiO2At", "space_group": "I4mm", "property": "refractive index and optical absorption", "method": {"name": "r²SCAN by independent particles, moved to HSE06's gap, without excitons, local fields, phonons or spin–orbit coupling", "program": "dft", "known_error": "In our test on PbTe, whose gap spin–orbit coupling nearly closes, this method falsely made it a solar cell of 28% efficiency."}, "notes": ["If p, d or f levels of Bi and At form a band edge, spin–orbit coupling mixes them, which can shrink the spread between polarisations.", "The onsets share the error of HSE06's gap. In our tests on 56 compounds of Tl, Pb or Bi, HSE06 without spin–orbit coupling missed the measured gap by 0.5 eV on average, and was usually too wide.", "Coordinates of k are in the reciprocal axes of the conventional cell.", "The remaining notes are on the crystal's structure and ground state.", "Nearly all the compounds of At from which the hull is built are copies of like elements' compounds, so a missing competing phase is likelier than usual.", "Spin–orbit coupling, left out unless a result names it, is strong in At. In our r²SCAN tests it raised four astatides' formation energies by 0.2 eV per At atom, lowered KAtF₄'s by as much, and narrowed the astatides' gaps by up to 0.9 eV.", "The ground state's two gaps alone don't show whether spin–orbit coupling has inverted the bands.", "The gap in r²SCAN is typically 20 to 30% too narrow, by our tests.", "With spin–orbit coupling a gap in r²SCAN is usually too narrow, unless the bands are inverted, so it needn't be nearer the real one than the gap without."], "caution": "Some of these results are doubtful; see the notes after them.", "structure": {"cell": {"a": 4.027, "c": 13.749}, "sites": [["Ca", "2a", 0, 0, 0], ["Bi", "2a", 0, 0, 0.3453], ["O", "4b", 0, 0.5, 0.418], ["At", "2a", 0, 0, 0.6569]], "relaxed_in": "r²SCAN", "starting_structure": "a guess, made by putting other elements into another crystal's structure, with its cell estimated from like compounds, by learned potentials and a fit to DFT's volumes"}, "values": {"refractive_index_at_long_wavelengths": 2.38, "electronic_permittivity": 5.65, "refractive_index_at_589_nm": 2.58, "refractive_index_at_589_nm_by_polarisation": {"across c": 2.67, "along c": 2.39}, "birefringence_at_long_wavelengths": 0.171, "birefringence_at_589_nm": 0.277, "abbe_number": null, "onset_of_direct_absorption_at_1_per_μm_eV": 2.34, "onset_above_band_gap_eV": 0.46, "onset_of_direct_absorption_at_10_per_μm_eV": 3.27, "direct_absorption_at_589_nm_per_μm": 0, "efficiency_of_an_ideal_solar_cell_0.5_μm_thick_by_direct_absorption_percent": 11.8}, "ground_state": {"method": "r²SCAN", "program": "dft", "energy_above_hull_meV_per_atom": 0, "magnetic_order": "none"}, "notes_on_the_results": {"notes": ["Spin–orbit coupling takes much of HSE06's least direct gap, so this spectrum, which lacks it, may be far from the real one.", "Every transition is moved up by 0.34 eV, which makes the least direct gap 2.33 eV, as in HSE06. The band gap in HSE06 is 1.88 eV, and without phonons nothing is absorbed between the two.", "The transition across r²SCAN's least direct gap, at the zone-boundary point k = (0, 0, 1), is allowed: its Kane energy 2|p|²/m is 4.28 eV, as a mean over polarisations (6.4 across c and 0.00 along c). That is summed over the 2 transitions within about 0.03 eV of the lowest.", "Some polarisation reaches 1 per μm at 2.33 eV, and at 2.96 eV all of them do, a spread of 0.64 eV. By axis, it is first reached at 2.33 eV across c and 2.96 eV along c.", "Up to 9 eV, the mean ε₂, smoothed by 0.1 eV, has peaks of 9.5 at 6.0 eV and 5.8 at 7.4 eV.", "The mean index rises by 0.2041 from 656 to 486 nm, for an Abbe number of 7.7, which doesn't count, since the crystal absorbs at or near those wavelengths.", "Sunlight (AM1.5G) offers 17.5 mA/cm² above the band gap of 1.88 eV, of which a film 500 nm thick on a mirror, with no reflection at its front, absorbs 8.2 by direct transitions. With only the radiative loss of a perfect absorber with that gap, a film's efficiency would be 11.8%. With so indirect a gap a real film also absorbs with a phonon's help, as silicon does, and could be far more efficient.", "Spin–orbit coupling, which is left out, narrows the least direct gap by 1.18 eV, and may move the onsets by as much. The absorption at 589 nm could then be much stronger. A solar cell's efficiency could be far from this one."]}, "run_times": {"this_property": ["HSE06 single point with band energies (5 atoms, 147 k-points, bands at 2 k-points): 25 s on 16 vCPUs (Intel Xeon).", "r²SCAN single point with independent-particle optics, 2 runs (5 atoms, 147 k-points): 12 s (1 k-point for the optics, 15 empty bands) and 76 s (27 empty bands, k·p interpolation between the k-points) on 4 vCPUs (Intel Xeon).", "Together these used 13 vCPU-minutes."]}}